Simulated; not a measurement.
{"formula": "Ba5In2Sb6", "space_group": "Pbam", "property": "Mössbauer parameters", "of": {"nucleus": "121Sb"}, "method": {"name": "r²SCAN+rVV10", "program": "dft", "known_error": "In our tests its isomer shifts missed 16 measured ones by 0.5 mm/s on average, and its quadrupole couplings missed 83 measured ones of various elements, three of them Sb's, by 10% in the median."}, "notes": ["The parameters are for atoms at rest. Velocities are for the γ ray of 37.13 keV. The coupling is eQVzz, for the ground level's tabulated quadrupole moment Q of −543 mb (Stone, IAEA, INDC(NDS)-0833, 2021). A site's number counts its element's sites in the structure's order.", "The isomer shift is against InSb, from the density at the nucleus by a straight line that is fitted to the measured shifts of 16 sites. In our tests that line put InSb itself at +0.47 mm/s, and not at zero. How well it ranks similar crystals hasn't been tested.", "Spin–orbit coupling is left out, which can move the gradients at and beside In and Sb. In our tests it moved some heavy elements' by next to nothing, and Bi's in Bi₂Se₃ by over half."], "caution": "The crystal's structure or ground state is in some doubt; see the notes after the results.", "structure": {"cell": {"a": 13.413, "b": 15.351, "c": 4.8}, "sites": [["Ba", "2a", 0, 0, 0], ["Ba", "4g", 0.0872, 0.2517, 0], ["Ba", "4g", 0.1724, 0.5168, 0], ["In", "4h", 0.1733, 0.7108, 0.5], ["Sb", "4g", 0.1631, 0.8169, 0], ["Sb", "4h", 0.0141, 0.4075, 0.5], ["Sb", "4h", 0.1574, 0.0965, 0.5]], "relaxed_in": "r²SCAN+rVV10", "starting_structure": "a calculated one from the Materials Project"}, "values": {"sites": {"Sb1": {"isomer_shift_mm_per_s": 0.17, "quadrupole_coupling_mm_per_s": 15.05, "Vzz_1e21_V_per_m2": -34.3, "asymmetry": 0.5, "Vzz_axis": "along a"}, "Sb2": {"isomer_shift_mm_per_s": 0.18, "quadrupole_coupling_mm_per_s": -17.51, "Vzz_1e21_V_per_m2": 39.9, "asymmetry": 0.78, "Vzz_axis": "along b (towards a neighbouring Sb)"}, "Sb3": {"isomer_shift_mm_per_s": 0.79, "quadrupole_coupling_mm_per_s": -11.6, "Vzz_1e21_V_per_m2": 26.5, "asymmetry": 0.33, "Vzz_axis": "towards a neighbouring In"}}, "mean_isomer_shift_mm_per_s": 0.38}, "ground_state": {"method": "r²SCAN+rVV10", "program": "dft", "energy_above_hull_meV_per_atom": 0, "magnetic_order": "none"}, "notes_on_the_results": {"notes": ["By Löwdin's projections, Sb1's valence shell holds 1.55 s and 3.70 p electrons, of which the p orbital along the axis of Vzz holds 1.45 electrons, and the two across it 1.12 each on average; Sb2's valence shell holds 1.55 s and 3.65 p electrons, of which the p orbital along the axis of Vzz holds 0.93 electrons, and the two across it 1.36 each on average; Sb3's valence shell holds 1.52 s and 3.87 p electrons, of which the p orbital along the axis of Vzz holds 1.11 electrons, and the two across it 1.38 each on average. These counts move charge from anions to cations, so they compare only between sites with like neighbours, and to about 0.03 electron. In our tests such counts followed large changes of a gradient, but not always those of about 10%. In a few test crystals an s electron was worth about −19 mm/s of shift, and a p electron +1.", "The remaining notes are on the crystal's structure and ground state.", "The ground state's band edges weren't searched for again with spin–orbit coupling, so its gap with that may be too wide.", "In r²SCAN+rVV10, a gap as narrow as this crystal's is often half the real one, or less."]}, "run_times": {"this_property": ["r²SCAN+rVV10 single point with electric field gradients (26 atoms, 48 k-points): 29 s on 16 vCPUs (AMD EPYC).", "r²SCAN+rVV10 single point (26 atoms, 48 k-points): 38 s on 16 vCPUs (AMD EPYC).", "Together these used 18 vCPU-minutes."]}}